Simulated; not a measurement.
{"series": "on several surfaces: first AlMe₂(OiPr) monomer binds at X–H and loses Me as CH₄; and in this step the radical H takes a hydrogen from the grafted group's OiPr", "what_changes": "the surface", "about": "These values are gathered from the members' own records, and the series may have further members that aren't given here. A pair of members is compared in the methods that have both. The methods disagree on it if two put it in opposite orders, each by more than any stated margin, and it's otherwise too close to tell if one is within that margin. Signs are counted likewise. A percentage is null where the mean size is within the margin. Agreement between methods doesn't show that they're right.", "quantities": [{"quantity": "the largest rise on the whole way from the reactants to the products, any desorption included, in eV", "methods_and_checks": ["Plane-wave PAW DFT on slabs in the DFT code, with no zero-point terms. A learned potential proposed the structures, r²SCAN+rVV10 converged them, and any other method is a single point on those. This sort of step hasn't been checked against measurements. Where 17 of our saddles' energies from the gas were set against experiments, mostly for small molecules on silicon and metals, r²SCAN+rVV10 was off by 0.38 eV on average (70% of their mean size), and too low in 16. On the same structures the error was 0.30 eV (55%) in rev-vdW-DF2, 0.28 eV (51%) in RPBE. RPBE has no dispersion term, so can put a state that dispersion binds, as it does a large adsorbed molecule, far too high. The methods' agreement is therefore also counted without it."], "members": [{"member": "AlN(10-10), with one NH₂ on each top Al and one H on each top N", "note": "No saddle was found. Its radical was aimed by rule, with no wider search.", "r²SCAN+rVV10": 0.07, "HSE06-D3(BJ)": 0.08, "rev-vdW-DF2": 0.07, "RPBE": 0.0, "ωB97M-V": 0.08}, {"member": "α-cristobalite SiO₂(101) with 4.9 single silanols per nm²", "note": "Its radical was aimed by rule, with no wider search.", "r²SCAN+rVV10": 0.07, "HSE06-D3(BJ)": 0.08, "rev-vdW-DF2": 0.07, "RPBE": 0.1, "ωB97M-V": 0.21}], "agreement": {"margin": 0.03, "all methods but RPBE": {"on_each_member's_sign": {"agree": 2, "disagree": 0}, "on_each_pair's_order": {"agree": 0, "disagree": 0, "too_close_to_tell": 1}}, "all methods": {"on_each_member's_sign": {"agree": 1, "disagree": 0, "too_close_to_tell": 1}, "on_each_pair's_order": {"agree": 0, "disagree": 0, "too_close_to_tell": 1}}, "HSE06-D3(BJ) against r²SCAN+rVV10": {"on_each_member's_sign": {"agree": 2, "disagree": 0}, "on_each_pair's_order": {"agree": 0, "disagree": 0, "too_close_to_tell": 1}, "mean_difference": 0.01, "mean_absolute_difference_as_percent_of_the_mean_size": 14.3, "mean_absolute_difference_in_changes_between_members_as_percent_of_their_mean_size": null}, "rev-vdW-DF2 against r²SCAN+rVV10": {"on_each_member's_sign": {"agree": 2, "disagree": 0}, "on_each_pair's_order": {"agree": 0, "disagree": 0, "too_close_to_tell": 1}, "mean_difference": 0.0, "mean_absolute_difference_as_percent_of_the_mean_size": 0.0, "mean_absolute_difference_in_changes_between_members_as_percent_of_their_mean_size": null}, "ωB97M-V against r²SCAN+rVV10": {"on_each_member's_sign": {"agree": 2, "disagree": 0}, "on_each_pair's_order": {"agree": 0, "disagree": 0, "too_close_to_tell": 1}, "mean_difference": 0.075, "mean_absolute_difference_as_percent_of_the_mean_size": 107.1, "mean_absolute_difference_in_changes_between_members_as_percent_of_their_mean_size": null}, "RPBE against r²SCAN+rVV10": {"on_each_member's_sign": {"agree": 1, "disagree": 0, "too_close_to_tell": 1}, "on_each_pair's_order": {"agree": 0, "disagree": 0, "too_close_to_tell": 1}, "mean_difference": -0.02, "mean_absolute_difference_as_percent_of_the_mean_size": 71.4, "mean_absolute_difference_in_changes_between_members_as_percent_of_their_mean_size": null}}}, {"quantity": "the reaction energy, in eV", "methods_and_checks": ["Plane-wave PAW DFT on slabs in the DFT code, with no zero-point terms. A learned potential proposed the structures, r²SCAN+rVV10 converged them, and any other method is a single point on those. This sort of step hasn't been checked against measurements. Where 17 of our saddles' energies from the gas were set against experiments, mostly for small molecules on silicon and metals, r²SCAN+rVV10 was off by 0.38 eV on average (70% of their mean size), and too low in 16. On the same structures the error was 0.30 eV (55%) in rev-vdW-DF2, 0.28 eV (51%) in RPBE. RPBE has no dispersion term, so can put a state that dispersion binds, as it does a large adsorbed molecule, far too high. The methods' agreement is therefore also counted without it."], "members": [{"member": "AlN(10-10), with one NH₂ on each top Al and one H on each top N", "note": "Its radical was aimed by rule, with no wider search.", "r²SCAN+rVV10": -0.65, "HSE06-D3(BJ)": -0.48, "rev-vdW-DF2": -0.7, "RPBE": -0.68, "ωB97M-V": -0.45}, {"member": "α-cristobalite SiO₂(101) with 4.9 single silanols per nm²", "note": "Its radical was aimed by rule, with no wider search.", "r²SCAN+rVV10": -0.56, "HSE06-D3(BJ)": -0.38, "rev-vdW-DF2": -0.59, "RPBE": -0.57, "ωB97M-V": -0.36}], "agreement": {"margin": 0.03, "all methods but RPBE": {"on_each_member's_sign": {"agree": 2, "disagree": 0}, "on_each_pair's_order": {"agree": 1, "disagree": 0}}, "all methods": {"on_each_member's_sign": {"agree": 2, "disagree": 0}, "on_each_pair's_order": {"agree": 1, "disagree": 0}}, "HSE06-D3(BJ) against r²SCAN+rVV10": {"on_each_member's_sign": {"agree": 2, "disagree": 0}, "on_each_pair's_order": {"agree": 1, "disagree": 0}, "mean_difference": 0.175, "mean_absolute_difference_as_percent_of_the_mean_size": 28.9, "mean_absolute_difference_in_changes_between_members_as_percent_of_their_mean_size": 11.1}, "rev-vdW-DF2 against r²SCAN+rVV10": {"on_each_member's_sign": {"agree": 2, "disagree": 0}, "on_each_pair's_order": {"agree": 1, "disagree": 0}, "mean_difference": -0.04, "mean_absolute_difference_as_percent_of_the_mean_size": 6.6, "mean_absolute_difference_in_changes_between_members_as_percent_of_their_mean_size": 22.2}, "ωB97M-V against r²SCAN+rVV10": {"on_each_member's_sign": {"agree": 2, "disagree": 0}, "on_each_pair's_order": {"agree": 1, "disagree": 0}, "mean_difference": 0.2, "mean_absolute_difference_as_percent_of_the_mean_size": 33.1, "mean_absolute_difference_in_changes_between_members_as_percent_of_their_mean_size": 0.0}, "RPBE against r²SCAN+rVV10": {"on_each_member's_sign": {"agree": 2, "disagree": 0}, "on_each_pair's_order": {"agree": 1, "disagree": 0}, "mean_difference": -0.02, "mean_absolute_difference_as_percent_of_the_mean_size": 3.3, "mean_absolute_difference_in_changes_between_members_as_percent_of_their_mean_size": 22.2}}}]}